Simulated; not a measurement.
{"formula": "Sr2WN3", "space_group": "P-1", "property": "dielectric response", "method": {"name": "r²SCAN perturbation theory, at 0 K", "program": "dft", "known_error": "In our tests against measurements, in r²SCAN, electronic permittivities over 5, in transition metals' compounds, were typically 16% too high (12 crystals), and static ones under 20 in those compounds were 13% off (10, mostly measured at room temperature)."}, "notes": ["In our tests on crystals that have gaps under 1.5 eV and no Pb or Bi, the electronic permittivity was up to 40% off.", "The indices and the reflectance, at normal incidence, hold well below the gap and above the vibrations, and the polarisability is by Clausius and Mossotti's relation. A single permittivity is a mean over directions, and the single index and the reflectance follow from the mean electronic permittivity. The principal indices are listed lowest first, and the birefringence is their spread.", "Tensors have x along a and y in the plane of a and b, and a Born tensor is that of the atom at its site's listed position, with a row for each direction of the field. An element's sites are numbered in the structure's order.", "The listed frequencies are harmonic, at Γ and transverse, with each degenerate set given once. Stability away from Γ wasn't calculated.", "The values leave out spin–orbit coupling.", "The remaining notes are on the crystal's structure and ground state.", "The gap in r²SCAN is typically 20 to 30% too narrow, by our tests."], "caution": "Some of these results are doubtful; see the notes after them.", "values": {"static_permittivity": 14.2, "electronic_permittivity": 5.79, "ionic_permittivity": 8.38, "refractive_index": 2.41, "principal_refractive_indices": [2.315, 2.336, 2.557], "birefringence": 0.242, "reflectance_below_the_gap": 0.17, "electronic_polarisability_Å3_per_formula_unit": 15.2, "static_permittivity_tensor": [[14.6, -0.4, -0.3], [-0.4, 12.9, 0.1], [-0.3, 0.1, 15.1]], "electronic_permittivity_tensor": [[5.47, -0.1, -0.17], [-0.1, 5.49, 0.32], [-0.17, 0.32, 6.4]], "born_charges_e": [{"site": "Sr1", "mean": 2.56, "tensor": [[2.79, -0.21, -0.2], [-0.02, 2.29, 0.34], [0, 0.14, 2.61]]}, {"site": "Sr2", "mean": 2.68, "tensor": [[2.67, 0.25, 0.19], [0.09, 2.9, -0.43], [0.05, -0.22, 2.47]]}, {"site": "W", "mean": 1.04, "tensor": [[-0.29, -0.45, 0.33], [-0.81, 2.41, -0.62], [0.53, -0.91, 1.01]]}, {"site": "N1", "mean": -2.46, "tensor": [[-1.57, 0.74, 0.14], [0.77, -4.09, -0.49], [0.04, -0.54, -1.73]]}, {"site": "N2", "mean": -1.35, "tensor": [[-2.21, -0.48, -0.39], [-0.36, -1.25, 0.27], [-0.16, 0.33, -0.6]]}, {"site": "N3", "mean": -2.47, "tensor": [[-1.39, 0.15, -0.07], [0.33, -2.27, 0.93], [-0.45, 1.2, -3.75]]}], "infrared_active_frequencies_cm-1": [99, 114, 129, 146, 155, 168, 204, 251, 279, 322, 361, 393, 687, 774, 868], "permittivity_that_each_adds": [1.08, 0.94, 1.27, 1.34, 1.68, 0.42, 0.06, 0.24, 0.03, 0.2, 0.23, 0.07, 0.14, 0.46, 0.2], "other_optical_frequencies_cm-1": [84, 99, 108, 132, 137, 146, 151, 177, 190, 196, 290, 319, 377, 404, 530, 676, 777, 901], "highest_polar_longitudinal_frequency_cm-1": 912}, "structure": {"cell": {"a": 5.939, "b": 6.154, "c": 6.884, "alpha": 72.69, "beta": 68.51, "gamma": 63.92}, "sites": [["Sr", "2i", 0.0822, 0.1923, 0.1815], ["Sr", "2i", 0.3457, 0.5648, 0.2892], ["W", "2i", 0.3482, 0.0629, 0.6935], ["N", "2i", 0.0988, 0.3662, 0.7548], ["N", "2i", 0.3129, 0.9036, 0.4917], ["N", "2i", 0.4106, 0.829, 0.9239]], "relaxed_in": "r²SCAN", "starting_structure": "a guess, made by putting other elements into another crystal's structure, and relaxing or resizing it with learned potentials"}, "ground_state": {"method": "r²SCAN", "program": "dft", "energy_above_hull_meV_per_atom": 31, "magnetic_order": "none"}, "notes_on_the_results": {"notes": ["The k-mesh may be coarse for the vibrations. It wasn't refined further, since a small error in their forces would change the static permittivity by under 4%.", "The least direct gap is only 1.19 eV in r²SCAN, whose gaps are usually too narrow, so the electronic permittivity and the figures that grow with it may be too large. In our tests r²SCAN's ε∞ was 7% above measurement in GaAs, but 29% in Cu₂O, whose band edge has d states.", "Of the 8.38 that the ions add to the mean permittivity, 1.68 comes from the vibration at 155 cm⁻¹ (kinetic energy 64% Sr and 28% W), 1.34 from that at 146 cm⁻¹ (73% Sr and 18% W) and 1.27 from that at 129 cm⁻¹ (72% Sr and 23% W). The lowest vibration that adds 0.1 or more is at 99 cm⁻¹ (78% Sr and 15% W), and adds 1.08. The polar vibrations' mean frequency, weighted by what each adds and taken over inverse squares, is 142 cm⁻¹.", "The lowest optical vibration's kinetic energy is 75% Sr and 18% W, and the highest one's 98% N.", "The structure's symmetry forbids piezoelectricity."]}, "run_times": {"this_property": ["r²SCAN DFPT Γ-point phonons, permittivity and Born charges with their ground state (12 atoms, 120 k-points, further k-points of its own for the field's response): 3.0 min on 16 vCPUs (Intel Xeon)."]}}